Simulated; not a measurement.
{"formula": "Na3SmEr2Te6", "space_group": "C2/m", "property": "refractive index and optical absorption", "method": {"name": "r²SCAN+rVV10 by independent particles, moved to HSE06's gap, without excitons, local fields, phonons or spin–orbit coupling", "program": "our DFT code", "known_error": "We have no test with 4f electrons held in the core, and in our tests on 54 other crystals with direct gaps over 1.2 eV, it missed the refractive index measured below the gap by 3% on average."}, "notes": ["If p, d or f levels of Te form a band edge, spin–orbit coupling mixes them, which can brighten a weak or forbidden transition, though not one that parity forbids, and can shrink the spread between polarisations. The 4f electrons of Sm and Er are held in the core, so every transition from or to them is missing, and the real crystal can absorb light below these onsets.", "The onsets share the error of HSE06's gap. In our tests on six semiconductors with 4f electrons in the core, HSE06's gap was narrower than the measured one, mostly an edge of absorption, by 0.35 eV on average and by up to 0.6.", "Coordinates of k are in the reciprocal axes of the conventional cell.", "The remaining notes are on the crystal's structure and ground state.", "Sm and Er are calculated as trivalent, with their 4f electrons held in the core, so those moments and levels are left out. Their PAW files are pslibrary's, regenerated with an added f projector that was set by agreement with VASP.", "Sm's empty 4f level may really lie below the conduction band, and narrow the gap.", "The gap in r²SCAN+rVV10 is typically 20 to 30% too narrow, by our tests.", "With spin–orbit coupling a gap in r²SCAN+rVV10 is usually too narrow, so it needn't be nearer the real one than the gap without.", "The ground state's values with spin–orbit coupling are our DFT code's without it, plus the changes that VASP finds in r²SCAN, since our DFT code can't add it with our PAW files that hold 4f electrons in the core."], "caution": "Some of these results are doubtful; see the notes after them.", "values": {"refractive_index_at_long_wavelengths": 2.62, "electronic_permittivity": 6.86, "refractive_index_at_589_nm": 2.95, "refractive_index_at_589_nm_by_polarisation": {"perpendicular to the ab plane": 2.73, "along b": 3.05, "along a": 3.05}, "birefringence_at_long_wavelengths": 0.176, "birefringence_at_589_nm": 0.318, "abbe_number": null, "onset_of_direct_absorption_at_1_per_μm_eV": 2.86, "onset_above_band_gap_eV": 1.09, "onset_of_direct_absorption_at_10_per_μm_eV": 2.94, "direct_absorption_at_589_nm_per_μm": 0, "efficiency_of_an_ideal_solar_cell_0.5_μm_thick_by_direct_absorption_percent": 3.9}, "structure": {"cell": {"a": 7.607, "b": 13.178, "c": 7.846, "beta": 108.86}, "sites": [["Na", "2a", 0, 0, 0], ["Na", "4g", 0, 0.3358, 0], ["Sm", "2d", 0, 0.5, 0.5], ["Er", "4h", 0, 0.167, 0.5], ["Te", "4i", 0.2381, 0, 0.7352], ["Te", "8j", 0.2486, 0.33, 0.7355]], "relaxed_in": "r²SCAN+rVV10", "starting_structure": "a calculated one from the Alexandria database"}, "ground_state": {"method": "r²SCAN+rVV10", "program": "our DFT code", "energy_above_hull_meV_per_atom": 2, "magnetic_order_without_4f_moments": "none"}, "notes_on_the_results": {"notes": ["Every transition is moved up by 0.38 eV, which makes the least direct gap 2.44 eV, as in HSE06. The band gap in HSE06 is 1.77 eV, and without phonons nothing is absorbed between the two.", "The transition across r²SCAN+rVV10's least direct gap, at a point near k = (0, 0.8, 0.01), is forbidden or nearly so: its Kane energy 2|p|²/m is under 0.01 eV. The first transition at that point whose mean Kane energy is 1 eV or more lies 0.72 eV higher.", "Direct absorption that is under 1 per μm, but can still matter in a thick piece, begins at the least direct gap of 2.44 eV.", "Some polarisation reaches 1 per μm at 2.86 eV, and at 2.95 eV all of them do, a spread of 0.09 eV. The first polarisation lies at 4° from a and the last perpendicular to the ab plane, 87° apart.", "Up to 9 eV, the mean ε₂, smoothed by 0.1 eV, has peaks of 15 at 3.2 eV and 12 at 5.4 eV.", "The mean index rises by 0.4051 from 656 to 486 nm, for an Abbe number of 4.8, which doesn't count, since the crystal absorbs at or near those wavelengths.", "Sunlight (AM1.5G) offers 20.4 mA/cm² above the band gap of 1.77 eV, of which a film 500 nm thick on a mirror, with no reflection at its front, absorbs 3.0 by direct transitions. With only the radiative loss of a perfect absorber with that gap, a film's efficiency would be 3.9%. With so indirect a gap a real film also absorbs with a phonon's help, as silicon does, and could be far more efficient.", "Spin–orbit coupling, which is left out, narrows the least direct gap by an estimated 0.14 eV, and may move the onsets by as much. A solar cell's efficiency could be far from this one.", "The remaining notes are on the crystal's structure and ground state.", "The ground state's band edges weren't searched for again with spin–orbit coupling, so its gap with that may be too wide."]}, "run_times": {"this_property": ["Our DFT code, HSE06 single point with band energies (12 atoms, 36 k-points, bands at 4 k-points): 3.9 min on 16 vCPUs (Intel Xeon).", "Our DFT code, r²SCAN+rVV10 single point with independent-particle optics (12 atoms, 60 k-points, 158 bands, k·p interpolation between the k-points): 2.0 min on 4 vCPUs (Intel Xeon).", "Our DFT code, r²SCAN+rVV10 single point with independent-particle optics (12 atoms, 60 k-points, 1 k-point for the optics, 39 empty bands): 44 s on 4 vCPUs (Intel Xeon).", "Together these used 73 vCPU-minutes."]}}